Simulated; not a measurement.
{"formula": "Ba8Al10O5(BO3)12", "space_group": "P-1", "property": "point defect", "of": {"defect": "O vacancy", "site": ["O", "2i", 0.3243, 0.2898, 0.0887]}, "method": {"name": "HSE06 supercell at one k-point, with the atoms held where r²SCAN left them after a search in PBEsol, and corrected for its size", "program": "VASP 6.6.1, with our DFT code for the band gap and the permittivities, and pydefect 0.10.1 for the correction", "known_error": "Seven anion vacancies' levels were 0.5 eV from measured ones on average."}, "notes": ["Charges from +2 to −4 were calculated, in a supercell of 71 atoms whose images lie 9.3 Å apart. There, at one mean-value k-point, away from Γ, VASP relaxed 16 defect structures with PBEsol, and then, with r²SCAN, the best at each charge that the defect held. A relaxation stops, often at its first step in the second functional, once it is predicted to gain under 4 meV more in the first or 8 meV in the second, and that gain is counted. One that runs out of steps may have up to 50 meV left. The size correction (after Kumagai and Oba) uses a static permittivity of 7.8 to 8.7 by axis. Of three sites it is on the one that is lowest at a charge of +2, by 0.13 and 0.97 eV in PBEsol. Its other charges were started only there, and on another site its levels may differ. Of the 21 sites that O has, only three were calculated.", "VASP then ran HSE06 on six of the defect's structures and on the perfect cell, with the atoms held. Those are the states that were stable in r²SCAN or might become so, and the hybrid hasn't tested any other charge. The valence-band top is the perfect cell's highest level, moved by r²SCAN's step from its k-point to the true top, and the gap of 6.2 eV is HSE06's by our DFT code.", "Only the nearest neighbours are listed, so longer bonds may be left out.", "The remaining notes are on the crystal's structure and ground state.", "The gap in r²SCAN is typically 20 to 30% too narrow, by our tests."], "caution": "Some of these results are doubtful; see the notes after them.", "values": {"host_band_gap_eV": 6.25, "stable_charges": [2, 0, -1], "transition_levels": [{"charges": "+2/0", "above_valence_band_eV": 3.02, "below_conduction_band_eV": 3.23}, {"charges": "0/-1", "above_valence_band_eV": 6.1, "below_conduction_band_eV": 0.15}]}, "structure": {"cell": {"a": 9.255, "b": 9.823, "c": 11.109, "alpha": 76.17, "beta": 73.37, "gamma": 78.04}, "sites": [["Ba", "2i", 0.2764, 0.448, 0.8558], ["Ba", "2i", 0.2891, 0.5565, 0.443], ["Ba", "2i", 0.2897, 0.072, 0.4465], ["Ba", "2i", 0.3041, 0.9251, 0.8476], ["Al", "2i", 0.0481, 0.1605, 0.0073], ["Al", "2i", 0.0797, 0.292, 0.7068], ["Al", "2i", 0.0839, 0.7888, 0.7035], ["Al", "2i", 0.3696, 0.863, 0.2045], ["Al", "2i", 0.3973, 0.3659, 0.1866], ["B", "2i", 0.0605, 0.9243, 0.3369], ["B", "2i", 0.0685, 0.426, 0.3344], ["B", "2i", 0.3195, 0.151, 0.0915], ["B", "2i", 0.3823, 0.6585, 0.0601], ["B", "2i", 0.401, 0.2154, 0.6562], ["B", "2i", 0.4035, 0.7153, 0.645], ["O", "1a", 0, 0, 0], ["O", "2i", 0.0344, 0.562, 0.3595], ["O", "2i", 0.0372, 0.0622, 0.3529], ["O", "2i", 0.053, 0.6355, 0.6663], ["O", "2i", 0.0594, 0.1353, 0.6659], ["O", "2i", 0.0593, 0.2857, 0.8665], ["O", "2i", 0.0746, 0.7686, 0.8643], ["O", "2i", 0.2041, 0.8472, 0.3304], ["O", "2i", 0.214, 0.3568, 0.3209], ["O", "2i", 0.2408, 0.1173, 0.0185], ["O", "2i", 0.2741, 0.3138, 0.6346], ["O", "2i", 0.2756, 0.8153, 0.6274], ["O", "2i", 0.3243, 0.2898, 0.0887], ["O", "2i", 0.3624, 0.7981, 0.0747], ["O", "2i", 0.3814, 0.554, 0.1672], ["O", "2i", 0.3953, 0.0429, 0.1674], ["O", "2i", 0.4039, 0.6351, 0.939], ["O", "2i", 0.4217, 0.5838, 0.6215], ["O", "2i", 0.4371, 0.0916, 0.6162], ["O", "2i", 0.4831, 0.2482, 0.7308], ["O", "2i", 0.4957, 0.2475, 0.3013]], "relaxed_in": "r²SCAN", "starting_structure": "a calculated one from the Materials Project"}, "ground_state": {"method": "r²SCAN", "program": "our DFT code", "energy_above_hull_meV_per_atom": 0, "magnetic_order": "none"}, "notes_on_the_results": {"notes": ["As the Fermi level rises through the gap, the defect's charge goes from +2 to 0, then −1. (+2/0) lies 3.02 eV above the valence-band top and 3.23 eV below the conduction-band bottom. It takes more than one electron at once (negative U), and there the charge +1 lies 0.26 eV higher. (0/−1) lies 6.10 eV above the valence-band top and 0.15 eV below the conduction-band bottom.", "Counting from the valence-band top, the study from r²SCAN's energies, in the same gap, has (+2/0) at 3.00 eV; (0/−1) at 6.06 eV.", "At a charge of +2, one O atom nearby moves 1.0 Å, to lie between two empty sites, and then has 1 B at 1.39 Å and 1 Al at 1.75 Å. At a charge of 0, its nearest B (at first 1.37 Å away) moves about 0.3 Å inwards. At a charge of −1, with one unpaired electron and 44% of the atoms' spin on one B, its nearest B (at first 1.37 Å away) moves about 0.15 Å inwards.", "In the study in r²SCAN, the last electron at a charge of −1 is bound hardly more deeply, if at all, than one that traps itself in the perfect crystal, which gains 0.33 eV with its self-interaction avoided. So it may belong or pass to the host, and that charge may not be stable. HSE06 often makes so wide a gap too narrow, by a few tenths of an eV or, in the widest, by over 2 eV, so levels may lie further from one edge or both than is given, and one just inside the true gap may be missed."]}, "run_times": {"this_property": ["Our DFT code, r²SCAN single point (71 atoms, 12 k-points): 17 s on 16 vCPUs (AMD EPYC).", "Our DFT code, HSE06 single point with band energies (71 atoms, 6 k-points, bands at 3 k-points): 6.1 min on 32 vCPUs (AMD EPYC).", "Our DFT code, r²SCAN single point with band energies (71 atoms, 36 k-points, bands at 4 k-points): 32 s on 16 vCPUs (AMD EPYC).", "Our DFT code, r²SCAN DFPT Γ-point phonons, permittivity and Born charges with their ground state (71 atoms, 12 k-points, further k-points of its own for the field's response): 5.9 min on 16 vCPUs (AMD EPYC).", "pydefect, finite-size charge corrections, 26 runs: 2 to 5 s each on 4 vCPUs (AMD EPYC), summing to 68 s.", "Its runs, timed or not, include those on the perfect crystal, and the semilocal search for the defect's structures."]}}